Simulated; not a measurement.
{"formula": "Eu2YbTaO6", "space_group": "C2/m", "property": "magnetic ground state among collinear orders", "method": {"name": "r²SCAN", "program": "dft", "known_error": "On compounds of Ce, Yb and the actinides in our tests, it told rightly whether a magnet has a net moment or is an antiferromagnet in 29 of 41, and gave moments to 30 of 43 that have no magnetic order. Its competing phases and elements may have used any of our builds. Put on one zero, their energies agreed within 0.13 meV per atom in nine of ten, but about one magnetic run in fifty ended in another state."}, "notes": ["The moments are spins alone, and a site's is that within a sphere whose radius is about 0.4 of its atom's shortest bond.", "The values with spin–orbit coupling rest on a further run, with no atom moved and the spins started along c. All the others leave it out.", "The polarisation is averaged over about 0.1 eV.", "r²SCAN can make the volume of a compound of divalent Eu 5% too small. r²SCAN binds trivalent Yb too weakly, by about 0.6 eV for each Yb atom beyond its usual error, and divalent YbCl₂ by 0.4, in our tests against measurement. It also puts Yb's filled 4f levels too high, which narrows the gap of a compound of divalent Yb or closes it.", "r²SCAN can give a metal moments that are too large, or that the real one lacks, and can choose the wrong order."], "caution": "Some of these results are doubtful; see the notes after them.", "structure": {"cell": {"a": 9.956, "b": 5.796, "c": 5.831, "beta": 124.69}, "sites": [["Eu", "4i", 0.2477, 0, 0.7283], ["Yb", "2a", 0, 0, 0], ["Ta", "2d", 0, 0.5, 0.5], ["O", "4i", 0.2689, 0, 0.1648], ["O", "8j", 0.0597, 0.2605, 0.3274]], "relaxed_in": "r²SCAN", "starting_structure": "a calculated one from the Alexandria database"}, "values": {"magnetic_order": "ferrimagnetic", "kind_of_order_is_decided_in_this_method": false, "net_moment_μB_per_formula_unit": 13.0, "magnetisation_T": 1.1, "site_moments_μB": {"Eu": 6.58, "Yb": -0.59}, "spin_polarisation_at_fermi_level_percent": 100, "whole_band_gap_of_the_insulating_spin_eV": 2.48, "with_spin_orbit": {"sizes_of_spin_moments_μB": {"Eu": 6.55, "Yb": 0.5}, "net_spin_moment_μB_per_formula_unit": 13.05}, "without_it_on_the_same_k_points": {"sizes_of_spin_moments_μB": {"Eu": 6.58, "Yb": 0.59}, "net_spin_moment_μB_per_formula_unit": 13.0}, "list_of_orders": [{"order": "the ground state's order (spins opposed in all of the Eu–Yb pairs at 3.49 Å, all at 3.56 Å, all at 3.61 Å and none of the Eu–Eu pairs at 5.80 Å)", "energy_meV_per_magnetic_atom": -14.1}, {"order": "spins opposed in all of the Eu–Yb pairs at 3.49 Å, half at 3.56 Å, all at 3.61 Å and all of the Eu–Eu pairs at 5.80 Å", "energy_meV_per_magnetic_atom": -12.6}, {"order": "spins opposed in all of the Eu–Yb pairs at 3.49 Å, all at 3.56 Å, none at 3.61 Å and none of the Eu–Eu pairs at 5.80 Å", "energy_meV_per_magnetic_atom": -11.9}, {"order": "parallel spins", "energy_meV_per_magnetic_atom": 0}]}, "ground_state": {"method": "r²SCAN", "program": "dft", "energy_above_hull_meV_per_atom": 18}, "notes_on_the_results": {"notes": ["By their coarse meshes of k-points, the list's energies can be several meV off.", "The crystal lies 18 meV per atom above another structure of this formula, one built by analogy with a form of Sr₂YbTaO₆, in space group P2_1/c.", "The magnetic order is undecided, since the lowest states are too close to rank with confidence. One of them has opposed spins and no net moment, and the values are for another. Spins are opposed in all of the Eu–Yb pairs at 3.49 Å and in all at 3.56 Å. The pairs that O bridges at over 140° are Eu–O–Eu at 5.80 Å (152°), all parallel.", "This is the lowest state found from 16 collinear starts. The list's distances and energies, per Eu or Yb atom, are from rougher runs with fewer k-points, on the structure relaxed from parallel spins. With the full k-points, and relaxed only where that promised a gain, this state lies 14.0 meV per Eu or Yb atom below parallel spins. Relaxing this order promised next to no gain, so its structure is the one to which the parallel start relaxed. The list leaves out further states, from −11.2 up.", "It is a half-metal, with its gap in the minority spin. r²SCAN puts europium's filled 4f states too high, which often closes a gap, and then makes its magnetic order and spin polarisation unreliable. In that functional the crystal's electrons nearly fill whole bands, so the real one may well be a semiconductor.", "Spin–orbit coupling takes the ground state's density of states at the Fermi level from 1.17 to 1.45 per eV per atom. So large a change may come from a sharp peak, and is then unreliable."]}}